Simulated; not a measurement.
{"formula": "Ca4P2O", "space_group": "I4/mmm", "property": "refractive index and optical absorption", "method": {"name": "r²SCAN by independent particles, moved to HSE06's gap, without excitons, local fields, phonons or spin–orbit coupling", "program": "dft", "known_error": "In our tests on 54 crystals with direct gaps over 1.2 eV, it missed the refractive index measured below the gap by 3% on average, while Abbe numbers were about a quarter too high, and absorption near the edge was often only half the measured."}, "notes": ["The onsets share the error of HSE06's gap. In our tests on 150 semiconductors to which it gave 1 to 4 eV, HSE06 missed the measured gap by 0.3 eV on average, and was up to about 1 eV too narrow in ionic ones.", "Coordinates of k are in the reciprocal axes of the conventional cell.", "The remaining notes are on the crystal's structure and ground state.", "The gap in r²SCAN is typically 20 to 30% too narrow, by our tests."], "structure": {"cell": {"a": 4.486, "c": 15.042}, "sites": [["Ca", "4c", 0, 0.5, 0], ["Ca", "4e", 0, 0, 0.1732], ["P", "4e", 0, 0, 0.3639], ["O", "2a", 0, 0, 0]], "relaxed_in": "r²SCAN", "starting_structure": "a calculated one from the Materials Project"}, "values": {"refractive_index_at_long_wavelengths": 2.52, "electronic_permittivity": 6.34, "refractive_index_at_589_nm": 2.82, "refractive_index_at_589_nm_by_polarisation": {"across c": 2.88, "along c": 2.68}, "birefringence_at_long_wavelengths": 0.076, "birefringence_at_589_nm": 0.196, "abbe_number": null, "onset_of_direct_absorption_at_1_per_μm_eV": 2.31, "onset_above_band_gap_eV": 0.25, "onset_of_direct_absorption_at_10_per_μm_eV": 3.11, "direct_absorption_at_589_nm_per_μm": 0, "efficiency_of_an_ideal_solar_cell_0.5_μm_thick_by_direct_absorption_percent": 14.0}, "ground_state": {"method": "r²SCAN", "program": "dft", "energy_above_hull_meV_per_atom": 0, "magnetic_order": "none"}, "notes_on_the_results": {"notes": ["Every transition is moved up by 0.45 eV, which makes the least direct gap 2.30 eV, as in HSE06. The band gap in HSE06 is 2.05 eV, and without phonons nothing is absorbed between the two.", "The transition across r²SCAN's least direct gap, at the zone-boundary point k = (0, 0, 1), is allowed: its Kane energy 2|p|²/m is 4.0 eV, as a mean over polarisations (5.9 across c and 0.00 along c). That is summed over the 2 transitions within about 0.03 eV of the lowest.", "Some polarisation reaches 1 per μm at 2.30 eV, and at 2.81 eV all of them do, a spread of 0.51 eV. By axis, it is first reached at 2.30 eV across c and 2.81 eV along c.", "Up to 9 eV, the mean ε₂, smoothed, has peaks of 11 at 4.2 eV and 9.4 at 5.5 eV.", "The mean index rises by 0.2395 from 656 to 486 nm, for an Abbe number of 7.6, which doesn't count, since the crystal absorbs at or near those wavelengths.", "Sunlight (AM1.5G) offers 13.5 mA/cm² above the band gap of 2.05 eV, of which a film 500 nm thick on a mirror, with no reflection at its front, absorbs 8.7. With only the radiative loss of a perfect absorber with that gap, a film's efficiency would be 14.0%."]}, "run_times": {"this_property": ["HSE06 single point with band energies (7 atoms, 75 k-points, bands at 1 k-point): 20 s on 16 vCPUs (AMD EPYC).", "r²SCAN single point with independent-particle optics, 2 runs (7 atoms, 100 k-points): 8 s (1 k-point for the optics, 33 empty bands) and 87 s (50 empty bands) on 4 vCPUs (Intel Xeon).", "Together these used 12 vCPU-minutes."]}}